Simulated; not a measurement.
{"formula": "Ta3W(PO4)6", "space_group": "R3", "property": "magnetic ordering temperature, exchange couplings and magnons", "method": {"name": "r²SCAN+U (U = 3 eV on W) fit to collinear orders' energies, with a classical Monte Carlo", "program": "The DFT code and UppASD 6.0.2", "known_error": "On oxides and fluorides with a U it was mostly too low, and came within a quarter of the measured ordering temperature for 7 of 9 in our first test but only 1 of 11 in a second, where it gave 0.1 to 2 times the measured one, and it was far too high for a ferromagnetic iodide."}, "notes": ["These values belong to the calculated collinear order, which may well not be the real one, and another order would have others.", "The couplings are from the energies of collinear orders, with the relaxed crystal held. 6 runs were made, in cells of up to 68 atoms. The k-meshes have 12 to 16 points.", "The Curie–Weiss temperature is much rougher than an ordering temperature, and can have the wrong sign where couplings compete.", "A coupling's neighbours are the number of such pairs that an atom of its first site has, on average.", "With the same couplings, quantum spins S would have mean-field and Curie–Weiss temperatures (S + 1)/S times as large as these classical ones.", "With a U the couplings and magnons may still be too strong. Classical spins order too low, which can hide that in the temperature.", "The values leave out spin–orbit coupling.", "The remaining notes are on the crystal's structure and ground state.", "The gap in r²SCAN+U may be too narrow, but a U on Mo or W can also open a gap in a crystal that is really a metal.", "The magnetic orders were compared without spin–orbit coupling, which is strong on W, and can change which is lowest.", "r²SCAN+U can choose the wrong magnetic order, or give one to a crystal that really has none."], "caution": "Some of these results are doubtful; see the notes after them.", "values": {"curie_temperature_K": 0.42, "mean_field_temperature_K": 0.56, "curie_weiss_temperature_K": 0.56, "model_keeps_the_order": true, "magnon_bandwidth_meV": 0.14, "mean_spins_with_what_they_induce_μB": {"W": 3.0}, "chief_couplings": [{"pair": "W–W", "distance_Å": 8.68, "neighbours": 6, "J_meV": 0.02}, {"pair": "W–W", "distance_Å": 8.98, "neighbours": 6, "J_meV": 0.0}]}, "structure": {"cell": {"a": 8.679, "c": 22.36}, "sites": [["Ta", "3a", 0, 0, 0], ["Ta", "3a", 0, 0, 0.2151], ["Ta", "3a", 0, 0, 0.4986], ["W", "3a", 0, 0, 0.7143], ["P", "9b", 0.0048, 0.7208, 0.1067], ["P", "9b", 0.0508, 0.3823, 0.2747], ["O", "9b", -0.004, 0.1867, 0.2622], ["O", "9b", 0.0213, 0.1949, 0.5513], ["O", "9b", 0.0509, 0.847, 0.0526], ["O", "9b", 0.0583, 0.8369, 0.7679], ["O", "9b", 0.1715, 0.444, 0.3277], ["O", "9b", 0.1494, 0.6604, 0.8299], ["O", "9b", 0.1762, 0.4576, 0.6185], ["O", "9b", 0.1611, 0.685, 0.1147]], "relaxed_in": "r²SCAN+U (U = 3 eV on W)", "starting_structure": "a guess, made by putting other elements into a known structure and scaling its cell"}, "ground_state": {"method": "r²SCAN+U", "program": "dft", "energy_above_hull_meV_per_atom": 0, "magnetic_order": "ferromagnetic", "kind_of_order_is_decided_in_this_method": false}, "notes_on_the_results": {"notes": ["They are fitted to E = −Σ J e·e over pairs of unit vectors, so a positive J favours parallel spins. There are 2 couplings, out to 9.0 Å, which take in those of longer bonds. The fit misses the energies by 0.00 meV per spin, where those energies span 0.10 meV per spin.", "All of one atom's couplings add up to: W +0.15 meV.", "In the model this order is stable against every small turn, so no spiral, canting or other order lies lower.", "The order's stiffness depends on distant couplings, which stand in for all longer ones, so the Monte Carlo's figure is rough.", "The magnons are from linear spin-wave theory without anisotropy, and the stiffness D of ħω = Dq² is 1.0 meV Å², the geometric mean of three principal values that run from 0.42 to 1.6. That is an exchange stiffness A of 0.00 pJ/m. But the long waves depend too much on distant couplings for that to be given as a value.", "The remaining notes are on the crystal's structure and ground state.", "The magnetic order is undecided, since the lowest states are too close to rank with confidence. The spins lie 8.7 Å or more apart and hardly couple, so they would be paramagnetic at all but the lowest temperatures."]}, "run_times": {"this_property": ["r²SCAN+U single point, 6 runs (68 atoms, spin-polarised): from 25 s (16 k-points) to 44 s (12 k-points) on 16 vCPUs, summing to 3.5 min.", "UppASD, classical Heisenberg Monte Carlo temperature scan with the model's ground state and spin waves (1 spin and 6 couplings per cell, supercells of some thousands of spins): 24 s on 16 vCPUs (AMD EPYC).", "Together these used 63 vCPU-minutes."]}}